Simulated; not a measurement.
{"title": "Ga(C₂H₅)₃(g) → Ga(C₂H₅)₂* + C₂H₅*, at two top atoms that face each other across a trough (bare In and bare N) on InN(10-10)", "sort": "dissociative adsorption", "process": "epitaxy on InN from the vapour, or its doping, pretreatment or contamination", "equation": "Ga(C₂H₅)₃(g) → Ga(C₂H₅)₂* + C₂H₅*", "surface": "InN(10-10): the unreconstructed m-plane. It is clean. The site is two top atoms that face each other across a trough (In and N), which are bare. In the equation, * marks a group on the surface.", "molecules": ["triethylgallium"], "series": [{"series": "dissociative adsorption, as the crystal changes (reaction: Ga(C₂H₅)₃(g) → Ga(C₂H₅)₂* + C₂H₅*; face: (10-10); cover of the other sites: none; site: two top atoms that face each other across a trough)", "what_changes": "the crystal", "here": "InN, at two top atoms that face each other across a trough (bare In and bare N)"}, {"series": "dissociative adsorption, as the reaction changes (crystal: InN; face: (10-10); cover of the other sites: none; at two top atoms that face each other across a trough (bare In and bare N))", "what_changes": "the reaction", "here": "Ga(C₂H₅)₃(g) → Ga(C₂H₅)₂* + C₂H₅*"}, {"series": "dissociative adsorption, as the site changes (reaction: Ga(C₂H₅)₃(g) → Ga(C₂H₅)₂* + C₂H₅*; crystal: InN; face: (10-10); cover of the other sites: none)", "what_changes": "the site", "here": "at two top atoms that face each other across a trough (bare In and bare N)"}], "method": {"slab": "The slab has 6 atomic layers, and was built at the bulk's r²SCAN+rVV10 lattice constants. Its lowest two layers are held, as is the underside's ending of H. The top's reconstruction and cover were chosen, and weren't tested against others. For this record DFT relaxed all but the 48 held atoms of the slab's 112 (In₄₈N₄₈H₁₆), in a periodic cell of 14.15 by 11.41 Å at 90° (1.61 nm²) that is 27.5 Å high.", "dft": "Plane-wave PAW DFT in our DFT code, with a cutoff of 510 eV (around which the plane waves fade out), a 2×2 mesh of k-points shifted from Γ by 0.5 and 0.5 of a step, Gaussian smearing of 0.02 eV and a dipole correction. Each gas is one molecule in a box, at the same cutoff. Structures were converged on r²SCAN+rVV10's own forces, to 0.03 eV/Å unless a doubt says otherwise, by our optimiser, in which a learned potential only chooses the next point. Each energy is then a single point with a search for lower electronic states, magnetic ones included. The values in HSE06-D3(BJ), rev-vdW-DF2 and RPBE are such single points on r²SCAN+rVV10's structures, and not those methods' own minima or saddles. RPBE has no dispersion term, so can put a state that dispersion binds, as it does a large adsorbed molecule, far too high.", "search": "Paths were searched with the potential PET-MAD (PET-MAD-S 1.6, learned from r²SCAN without spin), with D3(BJ) added. From 2 choices of reacting atoms it relaxed 112 poses with the bonds half made, tried to climb from 18 of them to saddles, and drove the bonds from 10 other starts, and found 25 paths, repeats included. The choices were of these sorts: Ga(C₂H₅)₂ goes to the In atom and C₂H₅ to the N atom; Ga(C₂H₅)₂ goes to the N atom and C₂H₅ to the In atom. 3 of the lowest paths were then tried in DFT. The record gives one that runs downhill from the gas if there is one, and otherwise the lowest, preferring those without side reactions. Each saddle has a negative curvature in DFT, and was followed down on both sides. A lower path, or another reaction altogether, may exist. Any barrier between the gas and the path's start wasn't searched for in DFT.", "zero_point_terms": "They are harmonic, from the vibrations of 15 atoms at and around the reacting bonds, with all the others held. Each is for r²SCAN+rVV10's own states, and needn't suit a method whose value is between others. None is given for a value whose free molecule isn't wholly among those atoms.", "warnings": "The optimiser's points go through the program's interface for dynamics, which can warn of a trajectory's energy whenever the search jumps to an unrelated structure. A real change of electronic state at a given structure shows against its single point, and is then listed as a doubt."}, "known_errors": ["This sort of step missed our check against measurements. Against 3 measured activation energies of hydrides' and HCl's sticking on Si(001) and Ge(001), with zero-point terms added and the lowest of our mechanisms for each, r²SCAN+rVV10 was off by 0.33 eV on average (98% of their mean size), and too low in each. On the same structures the error was 0.26 eV (77%) in HSE06-D3(BJ), 0.21 eV (62%) in rev-vdW-DF2, 0.19 eV (57%) in RPBE. An apparent activation energy of sticking is only a rough measure of the saddle's energy from the gas.", "In 94 random steps of this kind, a second search with two to four times the tries found a path more than 0.1 eV lower, or one with no barrier, in 6, where barriers averaged 1.0 eV. Six slower ones hadn't ended, and neither search can find a mechanism that wasn't among its routes.", "On our structures, mostly of non-metals, VASP's single points repeated 133 of r²SCAN+rVV10's barriers to 0.008 eV on average (1% of their mean size), and 159 reaction energies to 0.012 eV (1%). A finer k-mesh moved such values by under 0.01 eV on average (under 1%), and by 0.17 eV at most.", "Energies are electronic ones, extrapolated to no smearing, with no zero-point, thermal or entropy terms and no spin–orbit coupling. They hold for this slab and coverage, and the slab's size wasn't varied for this case."], "reacting_bonds": {"site_and_mechanism": "Ga(C₂H₅)₂ goes to the N atom and C₂H₅ to the In atom", "bonds_to_form": ["Ga113–N14", "C114–In2"], "bonds_to_break": ["Ga113–C114"]}, "outcome": "One saddle was found on the path.", "values": [{"quantity": "barrier", "definition": "The energy of the saddle less that of the path's start.", "eV": {"r²SCAN+rVV10": 0.07, "HSE06-D3(BJ)": 0.07, "rev-vdW-DF2": 0.04, "RPBE": 0.05}, "agreement": "The slab's 3 methods with dispersion span 0.03 eV.", "zero_point_term_to_add_eV": {"r²SCAN+rVV10": -0.02}}, {"quantity": "saddle's energy from the gas", "definition": "The energy of the saddle less that of the reactants apart. It's negative where the saddle lies below the gas's level.", "eV": {"r²SCAN+rVV10": -2.16, "HSE06-D3(BJ)": -2.32, "rev-vdW-DF2": -1.76, "RPBE": -0.33}, "agreement": "The slab's 3 methods with dispersion agree on the sign, and span 0.56 eV, or 26% of r²SCAN+rVV10's value. RPBE, without dispersion, has the same sign as r²SCAN+rVV10."}, {"quantity": "reverse barrier", "definition": "The energy of the saddle less that of the path's end.", "eV": {"r²SCAN+rVV10": 0.28, "HSE06-D3(BJ)": 0.3, "rev-vdW-DF2": 0.32, "RPBE": 0.43}, "agreement": "The slab's 3 methods with dispersion span 0.04 eV, or 14% of r²SCAN+rVV10's value.", "zero_point_term_to_add_eV": {"r²SCAN+rVV10": -0.03}}, {"quantity": "adsorption energy", "definition": "The energy of the path's start less that of the reactants apart. It's negative where the gas binds, before it reacts. Only places near the reacting sites were searched.", "eV": {"r²SCAN+rVV10": -2.23, "HSE06-D3(BJ)": -2.38, "rev-vdW-DF2": -1.8, "RPBE": -0.37}, "agreement": "The slab's 3 methods with dispersion agree on the sign, and span 0.58 eV, or 26% of r²SCAN+rVV10's value. RPBE, without dispersion, has the same sign as r²SCAN+rVV10."}, {"quantity": "reaction energy", "definition": "The energy of the path's end less that of the reactants apart. It's negative where the step releases energy. The product is the minimum in which this path ends, and may not be the lowest.", "eV": {"r²SCAN+rVV10": -2.44, "HSE06-D3(BJ)": -2.62, "rev-vdW-DF2": -2.08, "RPBE": -0.75}, "agreement": "The slab's 3 methods with dispersion agree on the sign, and span 0.54 eV, or 22% of r²SCAN+rVV10's value. RPBE, without dispersion, has the same sign as r²SCAN+rVV10."}], "rate_constants": {"about": "log₁₀ of rates in s⁻¹ over one saddle at one site, by harmonic transition-state theory. Each takes its method's energies, and r²SCAN+rVV10's quantum vibrations of the atoms that the zero-point terms cover, with those under 50 cm⁻¹ raised to that. The spread is that of the methods with dispersion. It isn't the whole error, since tunnelling, other paths, anharmonic motion and the other atoms' entropy are left out. None is given where a barrier is too low for the theory, or from a molecule that the method binds by under 3kT. They haven't been checked against measurements, and aren't rates of growth or etching.", "tables": [{"of": "Backwards from the path's end over the saddle.", "rates": [{"celsius": 400, "log10_per_second": {"r²SCAN+rVV10": 10.9, "HSE06-D3(BJ)": 10.8, "rev-vdW-DF2": 10.6, "RPBE": 9.8}, "spread_in_decades": 0.3}, {"celsius": 550, "log10_per_second": {"r²SCAN+rVV10": 11.3, "HSE06-D3(BJ)": 11.2, "rev-vdW-DF2": 11.0, "RPBE": 10.4}, "spread_in_decades": 0.3}, {"celsius": 700, "log10_per_second": {"r²SCAN+rVV10": 11.6, "HSE06-D3(BJ)": 11.5, "rev-vdW-DF2": 11.3, "RPBE": 10.8}, "spread_in_decades": 0.3}]}]}, "states": {"about": "All of these are r²SCAN+rVV10's, unless a key names another method. An atom's number is its place in the cell, and a bonded neighbour is any atom within about 1.3 times the sum of the covalent radii, which at a saddle can be a mere contact. Energies count from the surface before the step, with any arriving gas far away. An imaginary wavenumber is from DFT's curvature along a direction that the optimiser's model gave, so its size is a lower limit. Stiff vibrations are the harmonic ones above 1300 cm⁻¹, of the atoms around the reacting bonds alone. A slab's gap and edges are those of the whole thin slab at its k-points, surface states and underside included, so they aren't the material's own. Those points omit Γ, so they can overstate even the slab's gap, and serve only to compare states. Where a molecule has no bound empty level, its LUMO is a state of its box. The dipole is the whole cell's, and is positive where its positive end is on top.", "in_order": [{"state": "the surface before the step", "is": "a minimum", "bonded_neighbours_Å": {"In2": "N6 2.04, N23 2.12, N22 2.12", "N14": "In10 2.04, In18 2.11, In19 2.11"}, "bader_charges_e": {"In2": 1.42, "N14": -1.45}, "gap_eV": {"r²SCAN+rVV10": 1.18, "HSE06-D3(BJ)": 1.79}, "band_edges_from_the_vacuum_eV": {"r²SCAN+rVV10": {"highest_filled": -5.41, "lowest_empty": -4.24}, "HSE06-D3(BJ)": {"highest_filled": -5.73, "lowest_empty": -3.94}}, "dipole_e_Å": 0.52}, {"state": "the arriving gas", "is": "a molecule of GaC₆H₁₅", "lengths_Å": {"Ga113–C114": 1.97}, "stiff_vibrations_per_cm": [1448, 3007, 3053], "bonded_neighbours_Å": {"Ga113": "C121 1.97, C114 1.97, C128 1.97", "C114": "H119 1.09, H120 1.10, C115 1.53, Ga113 1.97"}, "bader_charges_e": {"Ga113": 1.27, "C114": -0.36}, "homo_lumo_gap_eV": {"r²SCAN+rVV10": 4.66, "HSE06-D3(BJ)": 5.38}}, {"state": "the path's start", "is": "a minimum", "energy_eV": -2.23, "lengths_Å": {"Ga113–N14": 2.05, "C114–In2": 2.67, "Ga113–C114": 2.05}, "stiff_vibrations_per_cm": [1457, 2896, 2978], "bonded_neighbours_Å": {"In2": "N6 2.06, N23 2.16, N22 2.16, C114 2.67", "N14": "Ga113 2.05, In10 2.09, In19 2.17, In18 2.17", "Ga113": "C128 2.00, C121 2.00, C114 2.05, N14 2.05", "C114": "H120 1.10, H119 1.10, C115 1.52, Ga113 2.05, In2 2.67"}, "bader_charges_e": {"In2": 1.49, "N14": -1.52, "Ga113": 1.36, "C114": -0.36, "sum over the atoms from the gas": -0.07}, "gap_eV": {"r²SCAN+rVV10": 1.15, "HSE06-D3(BJ)": 1.81}, "dipole_e_Å": 0.53}, {"state": "the saddle", "is": "a saddle", "energy_eV": -2.16, "lengths_Å": {"Ga113–N14": 2.02, "C114–In2": 2.41, "Ga113–C114": 2.18}, "angles_deg": {"C114–Ga113–N14": 94, "Ga113–C114–In2": 127}, "imaginary_wavenumber_per_cm": 359, "stiff_vibrations_per_cm": [1403, 3052, 3170], "bonded_neighbours_Å": {"In2": "N6 2.07, N23 2.19, N22 2.19, C114 2.41", "N14": "Ga113 2.02, In10 2.09, In19 2.19, In18 2.19", "Ga113": "C121 1.99, C128 1.99, C114 2.18, N14 2.02", "C114": "H120 1.09, H119 1.09, C115 1.52, Ga113 2.18, In2 2.41"}, "bader_charges_e": {"In2": 1.47, "N14": -1.53, "Ga113": 1.35, "C114": -0.48, "sum over the atoms from the gas": 0.03}, "gap_eV": {"r²SCAN+rVV10": 1.11, "HSE06-D3(BJ)": 1.73}, "dipole_e_Å": 0.67}, {"state": "the path's end", "is": "a minimum", "energy_eV": -2.44, "lengths_Å": {"Ga113–N14": 1.94, "C114–In2": 2.2, "Ga113–C114": 2.68}, "stiff_vibrations_per_cm": [1487, 2942, 3006], "bonded_neighbours_Å": {"In2": "N6 2.10, N23 2.23, N22 2.23, C114 2.20", "N14": "Ga113 1.94, In10 2.12, In18 2.21, In19 2.21", "Ga113": "N14 1.94, C121 1.97, C128 1.97", "C114": "H119 1.10, H120 1.10, C115 1.52, In2 2.20"}, "bader_charges_e": {"In2": 1.46, "N14": -1.54, "Ga113": 1.35, "C114": -0.34, "sum over the atoms from the gas": 0.12}, "gap_eV": {"r²SCAN+rVV10": 0.97, "HSE06-D3(BJ)": 1.58}, "dipole_e_Å": 0.82}]}, "structures": {"about": "Positions in Å of the reacting groups and the atoms that hold them, with the vacuum along +z. The slab is periodic in its plane, so two bonded atoms may be printed a cell apart. The minima and saddles are r²SCAN+rVV10's.", "the path's start": "In2 5.31 3.02 14.71; N6 5.31 5.08 14.84; In10 5.31 -2.81 14.54; N14 5.31 -0.76 14.91; In18 3.54 -0.03 13.88; In19 7.07 -0.03 13.88; N22 3.57 2.12 13.79; N23 7.04 2.12 13.79; Ga113 5.31 -0.48 16.95; C114 5.30 1.57 16.96; C115 5.29 2.34 18.27; H116 5.29 3.43 18.15; H117 4.41 2.08 18.86; H118 6.16 2.08 18.87; H119 6.23 1.75 16.38; H120 4.38 1.75 16.37; C121 7.03 -1.21 17.66; C122 7.21 -2.72 17.57; H123 8.22 -3.06 17.81; H124 6.53 -3.26 18.23; H125 6.99 -3.12 16.56; H126 7.85 -0.71 17.13; H127 7.10 -0.91 18.71; C128 3.59 -1.22 17.66; C129 3.43 -2.73 17.57; H130 2.42 -3.08 17.84; H131 3.62 -3.13 16.56; H132 4.13 -3.27 18.22; H133 3.53 -0.92 18.71; H134 2.77 -0.72 17.14", "the saddle": "In2 5.31 3.01 14.83; N6 5.31 5.08 14.84; In10 5.31 -2.83 14.52; N14 5.31 -0.77 14.92; In18 3.54 -0.02 13.87; In19 7.07 -0.02 13.87; N22 3.58 2.13 13.80; N23 7.03 2.13 13.80; Ga113 5.31 -0.53 16.92; C114 5.31 1.65 16.83; C115 5.27 2.40 18.14; H116 5.33 3.48 18.04; H117 4.34 2.17 18.67; H118 6.09 2.08 18.79; H119 6.27 1.46 16.35; H120 4.38 1.44 16.30; C121 7.05 -1.14 17.68; C122 7.26 -2.65 17.65; H123 8.28 -2.94 17.95; H124 6.57 -3.18 18.31; H125 7.10 -3.08 16.65; H126 7.85 -0.64 17.13; H127 7.11 -0.79 18.72; C128 3.59 -1.16 17.68; C129 3.38 -2.67 17.64; H130 2.38 -2.98 17.96; H131 3.51 -3.09 16.62; H132 4.10 -3.21 18.26; H133 3.53 -0.83 18.73; H134 2.77 -0.66 17.15", "the path's end": "In2 5.31 2.98 14.95; N6 5.31 5.07 14.80; In10 5.31 -2.87 14.46; N14 5.31 -0.80 14.91; In18 3.53 0.00 13.88; In19 7.09 0.00 13.88; N22 3.59 2.14 13.81; N23 7.02 2.14 13.80; Ga113 5.31 -0.75 16.85; C114 5.34 1.94 16.89; C115 5.37 2.79 18.16; H116 6.26 3.42 18.18; H117 4.50 3.45 18.20; H118 5.37 2.18 19.07; H119 6.25 1.31 16.83; H120 4.43 1.31 16.86; C121 7.05 -1.14 17.69; C122 7.33 -2.65 17.75; H123 8.33 -2.87 18.14; H124 6.62 -3.18 18.38; H125 7.27 -3.13 16.76; H126 7.84 -0.65 17.12; H127 7.06 -0.73 18.70; C128 3.56 -1.13 17.68; C129 3.27 -2.63 17.75; H130 2.27 -2.85 18.14; H131 3.33 -3.12 16.76; H132 3.98 -3.17 18.38; H133 3.55 -0.71 18.69; H134 2.77 -0.63 17.11"}, "run_times": ["relaxations with the learned potential PET-MAD and D3(BJ) (112 atoms): 45 s on 8 vCPUs (AMD EPYC).", "search for the step's paths with the learned potential PET-MAD and D3(BJ) (134 atoms): 2,749 s on 16 vCPUs (Intel Xeon).", "r²SCAN+rVV10 relaxation in our DFT code, with the learned potential PET-MAD choosing the steps, 4 runs (112 to 134 atoms): 90 to 329 s each on 16 vCPUs (AMD EPYC, Intel Xeon).", "r²SCAN+rVV10 single point in our DFT code, with a search for lower electronic states, 7 runs (112 to 134 atoms): 135 to 550 s each on 16 vCPUs (AMD EPYC, Intel Xeon).", "r²SCAN+rVV10 relaxation of a molecule in our DFT code, with the learned potential PET-MAD choosing the steps (22 atoms): 70 s on 8 vCPUs (AMD EPYC).", "r²SCAN+rVV10 single point of a molecule in our DFT code, with a search for lower electronic states (22 atoms): 33 s on 8 vCPUs (AMD EPYC).", "r²SCAN+rVV10 search for saddles and their ends in our DFT code, with the learned potential PET-MAD choosing the steps (134 atoms): 3,372 s on 16 vCPUs (Intel Xeon).", "rev-vdW-DF2 single point of a molecule in our DFT code, with a search for lower electronic states (22 atoms): 21 s on 8 vCPUs (AMD EPYC).", "RPBE single point of a molecule in our DFT code, with a search for lower electronic states (22 atoms): 14 s on 8 vCPUs (AMD EPYC).", "HSE06-D3(BJ) single point of a molecule in our DFT code, with a search for lower electronic states (22 atoms): 16 s on one H200.", "rev-vdW-DF2 single point in our DFT code, with a search for lower electronic states (112 atoms): 104 s on 16 vCPUs (AMD EPYC).", "RPBE single point in our DFT code, with a search for lower electronic states (112 atoms): 97 s on 16 vCPUs (AMD EPYC).", "HSE06-D3(BJ) single point in our DFT code, with a search for lower electronic states (112 atoms): 27 s on one H100.", "rev-vdW-DF2 single points on 3 structures in our DFT code, with a search for lower electronic states (134 atoms): 827 s on 16 vCPUs (Intel Xeon).", "RPBE single points on 3 structures in our DFT code, with a search for lower electronic states (134 atoms): 1,240 s on 16 vCPUs (Intel Xeon).", "HSE06-D3(BJ) single points on 3 structures in our DFT code, with a search for lower electronic states (134 atoms): 92 s on one H100.", "r²SCAN+rVV10 force constants by finite differences in our DFT code, 4 runs (112 to 134 atoms): 1,316 to 3,903 s each on 16 vCPUs (AMD EPYC, Intel Xeon).", "r²SCAN+rVV10 force constants by finite differences in our DFT code (22 atoms): 236 s on 8 vCPUs (AMD EPYC)."]}